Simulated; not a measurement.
{"property": "capture of carriers at a defect's level", "host": "α-Al₂O₃", "formula": "Al2O3", "space_group": "R-3c", "defect": "F on a site of O next to Zr on a site of Al", "symbol": "F_O–Zr_Al", "level": "(+1/0)", "series": ["Capture at the levels of F_O–Zr_Al in α-Al₂O₃", "Capture at the (+1/0) level of F_O in α-Al₂O₃, alone and with a neighbouring defect", "Capture at the (+1/0) level of Zr_Al in α-Al₂O₃, alone and with a neighbouring defect"], "method": "Every value is calculated by DFT, and not measured, in our plane-wave PAW DFT code. Each is under its method's name: the screened hybrid HSE06; DD-r²SCAN, which is r²SCAN with a share of 1/ε∞ = 0.322 of unscreened exact exchange; the middle-range hybrid HISS; or plain r²SCAN, whose gap is too narrow. The cell has 190 sites, on r²SCAN's lattice, with one mean-value k-point and smooth cutoffs centred on 510 eV (HSE06 and HISS) and 570 eV (DD-r²SCAN and r²SCAN). Each charge's start came from a search of many sites, shapes and spins in r²SCAN and HSE06, on an earlier build. HSE06 relaxed those starts. To find two states that a downhill path joins, one charge's structure is then given the other charge and relaxed. Each method relaxed both states at those spins, and followed each along the line through the minima, with closed shells kept unpolarised. Lower electronic states were searched for at both minima's structures, and not at the other points. The points take a looser SCF tolerance than the default, which moved a test's energy by under 0.2 meV. Where the carrier leaves its orbital on the defect, the difference of the two curves is extended as a straight line. Levels have Kumagai and Oba's correction (Phys. Rev. B 89, 195205), and count from that method's own band edges. The ions beyond the cell are added, as a second vibration that a point charge displaces, to the relaxation energies, Huang–Rhys factors, light, barriers and cross-sections. Cross-sections follow Alkauskas, Yan and Van de Walle (Phys. Rev. B 90, 075202), on each method's anharmonic curves. All take HSE06's electron–phonon coupling with the bands within 26 meV of the edge, uncorrected for the cell's charge, and a point charge's Sommerfeld factor at HSE06's harmonic mean mass. That analysis is by our own code. There is no spin–orbit coupling, dispersion term, vibrational entropy or narrowing of the gap by vibrations.", "lab_check": {"result": "This kind missed most of the marks that were set before it was compared with measurements. Only its levels passed. The figures are HSE06's, mostly for Si, Ge and GaN, and no gate oxide or silicon nitride was checked.", "levels": "Passed in HSE06 and DD-r²SCAN, and missed in the other two. 55 of 57 were found, and missed by 0.13 eV on average (10% of the gap), and by up to 0.67. DD-r²SCAN's missed by 0.13, HISS's by 0.18 and r²SCAN's by 0.28. Differences within a host missed by 0.14 eV, which is 90% of their mean size, though those over 0.2 eV had the right sign in 93% of pairs. The only three in oxides (Ga₂O₃ and ZnO) were all about 0.4 eV too shallow (34 to 71% of their depth). HSE06's gaps of GaN and AlN are 8% too narrow, and the other hybrids' 5 to 16% too wide. Oxides' gaps may be further off.", "relaxation_energies": "Missed. 20 were too large by 0.17 eV on average (53% of the measured mean), as an offset and not a factor, and the other hybrids' were larger still. In GaN about 0.07 eV of that comes from how the measured ones are defined. Changes within a host were good to 28%, and those over 0.1 eV had the right sign in 96% of pairs. Ten phonon energies were 37% too low, largely as they leave out the ions beyond the cell.", "light": "Missed. All 16 energies were too low, by 0.45 eV on average (17%; DD-r²SCAN's missed by 12% and HISS's by 11%) and by up to 1.3 in ZnO, though changes over 0.2 eV within a host all had the right sign. Ten widths in GaN were within 11% on average, but their order was unreliable.", "cross_sections": "Missed badly. 30 of 44 got a value. The 16 that release under three times their relaxation energy were off by a median factor of 10, and by up to 10⁵. The other 14 were off by a median factor of about 6,000, and by up to 10¹⁰ or more, nearly all too low, as were all 7 at attractive centres.", "barriers": "Missed. The cross-sections' own had a value for only 11, which missed by 0.02 eV on average, or as much as their size. Of the 16 classical barriers on the curves, 8 were under 0.1 eV, and the rest were 0.12 to 2.3 eV. So a high barrier or a small cross-section here doesn't show that the real capture is slow."}, "known_error": "A random sample, of 69 levels of 25 defects, was repeated in HSE06 in a cell about twice as large, at one k-point. In gaps over 2 eV the levels moved by 0.3% of the gap on average, the relaxation energies by 1.5% of their mean and the barriers by 5% of theirs. In narrower gaps those were 1.3%, 7% and 27%, the last mostly in a few cases. Cross-sections typically moved under twofold, but at worst by over 10⁵ (in Ge). By the later, fuller set of those repeats, about one in nine distances between the minima, and one in seven Huang–Rhys factors, moved by 10% or more. Searching 26 crossings in all coordinates changed their barriers by about 20% of their mean, and lowered 5 by over 0.1 eV. In a small cell, VASP's HSE06 repeated 172 sums of the two relaxation energies to 0.3% of their mean in the wider gaps, and to 0.5% in the narrower. In one more it ended in another electronic state, and was 55% higher. A barrier that rests on an extended curve is rough. Searching 61 defects again, with three times the random moves, found a lower state at 7 of their 183 stable charges (4%).", "definitions": "Q is the mass-weighted distance along the straight line from the higher charge's minimum (x = 0) to the lower's (x = 1). A charge's relaxation energy is its energy at the other's structure above its own minimum. Its phonon energy is from the cell's curvature along Q about that minimum, and its Huang–Rhys factor counts the phonons in its relaxation. A barrier on the curves is the least classical energy at which the two states meet, with the carrier at its band's edge. Tunnelling or a crossing off the line can make a real activation energy far lower, and a repulsive centre's field adds to it. Marcus's is (released − λ)²/4λ, for the mean relaxation energy λ, where the two are within twofold. A capture is inverted if it releases more than the final charge's relaxation energy. Light's energies are vertical ones, between the level and that band's edge. They're given where they lie in the gap and both charges keep the carrier on the defect, and don't show that it glows. A width is at half height, for a Gaussian. It takes one vibration along the line for all those in the cell, and so is narrower than they would give wherever soft and stiff ones both take part. A cross-section is for direct capture by many phonons alone, into one final structure, and is the coefficient over √(3kT/m), with the density-of-states mass. It leaves out capture through excited or hydrogen-like states, other vibrations, Auger capture and light, so a real one can be far larger. The carrier is taken to be in its band, though many oxides trap holes by themselves. A host's atom between the sites, with an empty site beside it, has sometimes just swung aside by about 1 Å, with its bonds whole. A small v is a vacancy.", "notes_with_values_in_HSE06_unless_they_name_another_method": ["Some of these results are doubtful; see the notes after them."], "band_gap_eV": {"HSE06": 8.11, "DD-r²SCAN": 10.15, "HISS": 9.45, "r²SCAN": 7.15}, "level_above_valence_band_eV": {"HSE06": 6.49, "DD-r²SCAN": 7.73, "HISS": 7.31, "r²SCAN": 5.72}, "distance_between_the_minima_u½Å": {"HSE06": 3.05, "DD-r²SCAN": 3.09, "HISS": 3.18, "r²SCAN": 2.88}, "longest_move_of_an_atom_Å": {"HSE06": 0.38, "DD-r²SCAN": 0.36, "HISS": 0.37, "r²SCAN": 0.37}, "part_of_each_relaxation_energy_from_ions_beyond_the_cell_eV": 0.39, "states": [{"charge": 1, "net_spin_μB": 1, "structure_in_HSE06": "One F lies 0.35 Å from a 4-fold site of O, with 3 Al at 1.79 to 2.32 Å and 1 Zr at 2.12 Å. One Zr lies on a 6-fold site of Al, with 5 O at 1.98 to 2.16 Å and 1 F at 2.12 Å. Those two atoms are 2.12 Å apart.", "relaxation_energy_eV": {"HSE06": 1.54, "DD-r²SCAN": 1.61, "HISS": 1.65, "r²SCAN": 1.46}, "phonon_energy_meV": {"HSE06": 33, "DD-r²SCAN": 33, "HISS": 34, "r²SCAN": 32}, "Huang_Rhys_factor": {"HSE06": 39.0, "DD-r²SCAN": 40.0, "HISS": 41.0, "r²SCAN": 37.0}}, {"charge": 0, "net_spin_μB": 0, "structure_in_HSE06": "One F lies 0.58 Å from a 4-fold site of O, with 2 Al at 1.73 to 1.87 Å, 1 Zr at 2.11 Å and 1 O at 2.25 Å. One Zr lies on a 6-fold site of Al, with 5 O at 2.03 to 2.21 Å, 1 F at 2.11 Å and 1 Al at 2.60 Å. Those two atoms are 2.11 Å apart.", "relaxation_energy_eV": {"HSE06": 1.66, "DD-r²SCAN": 1.74, "HISS": 1.73, "r²SCAN": 1.55}, "phonon_energy_meV": {"HSE06": 40, "DD-r²SCAN": 41, "HISS": 41, "r²SCAN": 40}, "Huang_Rhys_factor": {"HSE06": 35.0, "DD-r²SCAN": 36.0, "HISS": 36.0, "r²SCAN": 32.0}}], "electron_capture": {"reaction": "F_O–Zr_Al(+1) + e⁻ → F_O–Zr_Al(0)", "centre": "attractive", "energy_released_eV": {"HSE06": 1.62, "DD-r²SCAN": 2.42, "HISS": 2.14, "r²SCAN": 1.43}, "barrier_on_the_curves_eV": {"HSE06": 0.0, "HISS": 0.05, "r²SCAN": 0.0}, "Marcus's_barrier_eV": {"HSE06": 0.0, "DD-r²SCAN": 0.08, "HISS": 0.03, "r²SCAN": 0.0}, "emitted_light_eV": {"DD-r²SCAN": 0.69, "HISS": 0.41}, "absorbed_light_that_frees_the_carrier_eV": {"HSE06": 3.16, "DD-r²SCAN": 4.03, "HISS": 3.79, "r²SCAN": 2.89}, "direct_multiphonon_cross_section_at_300_K_cm²": {"HSE06": 1.8e-14, "DD-r²SCAN": 1.8e-15, "HISS": 7.5e-15, "r²SCAN": 1.5e-14}, "its_range_among_the_hybrids_in_decades": 1.0, "in_HSE06": {"coupling_eV_per_u½Å": 0.013, "coupling_taken_at": "F_O–Zr_Al(0)", "Sommerfeld_factor_at_300_K": 10.0, "coefficient_at_300_K_cm³_per_s": 3.3e-07, "cross_section_cm²": {"150 K": 3.9e-14, "450 K": 1e-14}, "its_activation_energy_near_300_K_eV": -0.03}}, "hole_capture": {"reaction": "F_O–Zr_Al(0) + h⁺ → F_O–Zr_Al(+1)", "centre": "neutral", "energy_released_eV": {"HSE06": 6.49, "DD-r²SCAN": 7.73, "HISS": 7.31, "r²SCAN": 5.72}, "barrier_on_the_curves_eV": {"HSE06": "over 2.5", "DD-r²SCAN": "over 2.5", "HISS": "over 2.5", "r²SCAN": "over 2.5"}, "Marcus's_barrier_eV": {"HSE06": "over 2.5", "DD-r²SCAN": "over 2.5", "HISS": "over 2.5", "r²SCAN": "over 2.5"}, "emitted_light_eV": {"HSE06": 4.95, "DD-r²SCAN": 6.12, "HISS": 5.66, "r²SCAN": 4.26}, "its_width_at_0_K_eV": {"HSE06": 0.66, "DD-r²SCAN": 0.67, "HISS": 0.67, "r²SCAN": 0.66}, "absorbed_light_that_frees_the_carrier_eV": {"DD-r²SCAN": 9.46, "HISS": 9.04}, "doubts_on_the_cross_section": "In HSE06 the capture releases over three times its relaxation energy, where one vibration gives far too little, and other routes usually take over.", "direct_multiphonon_cross_section_at_300_K_cm²": {"HSE06": "under 1e-24", "DD-r²SCAN": "under 1e-24", "HISS": "under 1e-24", "r²SCAN": "under 1e-24"}, "in_HSE06": {"coupling_eV_per_u½Å": 0.018, "coupling_taken_at": "F_O–Zr_Al(+1)", "Sommerfeld_factor_at_300_K": 1.0}}, "agreement_between_methods": {"the_level_lies": {"in the gap's upper half": "HSE06, DD-r²SCAN, HISS and r²SCAN"}, "the_lower_barrier_on_the_curves_is": {"the electron's": "HSE06, DD-r²SCAN, HISS and r²SCAN"}, "the_electron's_capture_is": {"not inverted": "HSE06 and r²SCAN", "inverted": "DD-r²SCAN and HISS"}, "the_hole's_capture_is": {"inverted": "HSE06, DD-r²SCAN, HISS and r²SCAN"}, "range_of_λ_among_the_hybrids_as_percent_of_its_mean": 5}, "atoms_in_HSE06": {"orbital_that_takes_the_carrier": "By Löwdin's projections at x = 0.5 and one k-point, which can make like atoms differ, it has 70% on Zr1 (mostly d) and 12% on Al3 (mostly p), and 1% on the half of the atoms that is furthest from the defect.", "columns": "atom | place at x = 0, in Å from the defect's middle | move to x = 1, in Å | moments at x = 0 and 1, in μB | Bader charges likewise", "nearest_atoms": ["F1 | -0.41 -0.86 0.47 | 0.12 0.11 0.34 | 0.05 0.00 | -0.93 -0.93", "Zr1 | 0.41 0.86 -0.47 | -0.12 -0.10 -0.07 | 0.68 0.00 | 2.21 1.65", "Al1 | 0.60 -2.11 1.26 | 0.02 -0.02 0.04 | 0.01 0.00 | 2.59 2.59", "Al2 | -1.96 -0.62 1.68 | 0.02 0.01 -0.01 | 0.00 0.00 | 2.59 2.59", "O1 | -0.37 2.50 0.31 | 0.00 -0.03 0.00 | 0.01 0.00 | -1.61 -1.64", "O2 | 2.32 0.66 0.33 | -0.06 -0.04 0.03 | 0.04 0.00 | -1.65 -1.67", "O3 | 1.20 2.17 -1.97 | -0.03 -0.01 -0.04 | 0.03 0.00 | -1.65 -1.67", "O4 | 1.26 -0.47 -1.93 | 0.02 -0.01 -0.03 | 0.00 0.00 | -1.65 -1.65", "O5 | -1.08 0.78 -2.03 | 0.00 0.10 -0.17 | 0.04 0.00 | -1.68 -1.68", "Al3 | -2.02 -0.56 -1.18 | 0.15 0.05 -0.05 | 0.04 0.00 | 2.57 2.42", "O6 | -0.97 -1.97 2.49 | 0.00 -0.03 0.06 | 0.00 0.00 | -1.72 -1.71", "O7 | -2.62 -1.80 0.28 | 0.04 0.00 0.04 | 0.00 0.00 | -1.72 -1.73", "O8 | -2.54 0.67 0.24 | -0.06 0.06 0.06 | 0.01 0.00 | -1.72 -1.73", "O9 | -1.15 -2.02 -1.85 | -0.02 -0.07 -0.08 | 0.00 0.00 | -1.72 -1.75", "Al4 | 0.47 0.83 -3.28 | -0.03 0.05 -0.05 | 0.01 0.00 | 2.59 2.59", "Al5 | -1.91 -3.31 -3.21 | 0.01 0.00 -0.01 | 0.00 0.00 | 2.59 2.59"]}, "curves_in_HSE06": {"columns": "x | Q in u½Å | the cell's energy in eV above its own minimum, of F_O–Zr_Al(+1) | of F_O–Zr_Al(0). Brackets mark a point that the curve leaves out, as one charge's electrons are changing their state there or before it, and a dash one that wasn't obtained.", "points": ["-1.22 | -3.74 | 2.622 | –", "-0.94 | -2.86 | 1.426 | –", "-0.65 | -2.00 | 0.636 | (2.622)", "-0.36 | -1.10 | 0.174 | (1.969)", "0.00 | 0.00 | 0.000 | 1.265", "0.25 | 0.76 | 0.069 | 0.791", "0.50 | 1.53 | 0.270 | 0.388", "0.75 | 2.29 | 0.618 | 0.106", "1.00 | 3.05 | 1.149 | 0.000", "1.29 | 3.95 | 2.058 | 0.170", "1.54 | 4.72 | 3.118 | 0.620", "1.80 | 5.50 | 4.507 | 1.417", "2.07 | 6.31 | 6.262 | 2.616"]}, "host_crystal": {"primitive_cell_Å": ["-4.7596 0.0000 0.0000", "2.3798 -4.1219 0.0000", "-2.3798 1.3740 4.3321"], "supercell_matrix": [[-2, -3, -1], [0, 2, -1], [3, 0, -1]], "nearest_image_Å": 12.7, "means_over_directions_in_r²SCAN": {"optical_permittivity": 3.1, "static_permittivity": 10.1, "mean_longitudinal_optical_phonon_meV": 108}, "masses_of_one_band_and_valley_in_HSE06": {"electron": {"density_of_states": 0.38, "harmonic_mean": 0.38}, "hole": {"density_of_states": 2.1, "harmonic_mean": 0.9}}}, "notes_on_the_results": {"notes_with_values_in_HSE06_unless_they_name_another_method": ["In the search for starts F_O–Zr_Al(0) had another spin within 0.1 eV, so its spin is undecided.", "In r²SCAN the search's lowest F_O–Zr_Al(0) had a net spin of 2 μB, but that method's values here are at HSE06's spin.", "At its own structure F_O–Zr_Al(0) has a lower electronic state than the one whose values are given: by 0.02 eV in DD-r²SCAN (net spin 0 μB).", "At the other charge's structure F_O–Zr_Al(0) has a lower electronic state than the one whose values are given: by 0.48 eV in HSE06 (net spin 2 μB), 0.67 eV in DD-r²SCAN (net spin 2 μB), 0.59 eV in HISS (net spin 2 μB) and 0.45 eV in r²SCAN (net spin 2 μB)."]}, "run_times": ["HSE06 relaxation and search for lower electronic states in our DFT code, 3 runs (190 atoms): 39 to 50 s each on one H100.", "HSE06 in our DFT code: both charges' relaxations, the points of both curves, and the searches for lower electronic states (190 atoms): 213 s on one H100.", "HSE06 relaxation of the perfect supercell, and band edges in the primitive cell, in our DFT code (190 atoms): 22 s on one H200.", "HSE06 electron–phonon couplings with the band edges in our DFT code (190 atoms): 114 s on one H100.", "DD-r²SCAN in our DFT code: both charges' relaxations, the points of both curves, and the searches for lower electronic states (190 atoms): 585 s on one H100.", "DD-r²SCAN relaxation of the perfect supercell, and band edges in the primitive cell, in our DFT code (190 atoms): 15 s on one H100.", "HISS in our DFT code: both charges' relaxations, the points of both curves, and the searches for lower electronic states (190 atoms): 384 s on one H100.", "HISS relaxation of the perfect supercell, and band edges in the primitive cell, in our DFT code (190 atoms): 28 s on one H200.", "r²SCAN in our DFT code: both charges' relaxations, the points of both curves, and the searches for lower electronic states (190 atoms): 1,143 s on 32 vCPUs (Intel Xeon 6975P-C).", "r²SCAN relaxation of the perfect supercell, and band edges in the primitive cell, in our DFT code (190 atoms): 20 s on 32 vCPUs (Intel Xeon)."]}